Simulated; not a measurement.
{"material": "La3Cd2As6", "space_group": "C2/m (12)", "method": "Plane-wave PAW DFT in our DFT code, on a perfect, fully ordered crystal, which may really be disordered, or stable only at another pressure or temperature. The main method, r²SCAN, relaxed it at 0 K within its space group, and searched its primitive cell for a lower electronic or magnetic state. Its Fermi surface is in r²SCAN, PBEsol, LAK (the meta-GGA of Lebeda, Aschebrock and Kümmel), HSE06 and r²SCAN with spin–orbit coupling, all from that structure and any moments, with no further search. Spin–orbit coupling is left out unless it's named. The interpolated bands were cut into sheets at a row of energies, for a thermal mean at 295 K, and Chambers's formula was summed over the electrons' semiclassical orbits on them, without magnetic breakdown. Except in any section on phonons, the scattering isn't calculated. Every state is assumed to have either the same mean free path λ or the same relaxation time, whose size then cancels from the weak-field Hall coefficient. In r²SCAN, PBEsol, LAK, HSE06 and r²SCAN with spin–orbit coupling the sheets are the program's coarser ones, since the run with the usual ones failed. The Hall tensors for assumed scattering in r²SCAN, PBEsol, LAK, HSE06 and r²SCAN with spin–orbit coupling, at 295 and 0 K, and any bands' parts of them, come instead from further runs, in which our own code summed the weak-field limit of Chambers's formula over the sheets' triangles, with no orbits. Those sheets were cut at the usual accuracy.", "definitions": "The Hall tensor R is that of E = (R B) × J, and is negative for electrons. Its mean is a third of its trace. The Hall density is 1/|eR|, from that mean, and counts the carriers only for a single round pocket. ρλ is the resistivity times an equal path, and its mean is that of the mean conductivity. The Hall mobility is the size of the mean R over the mean resistivity, so in an anisotropic metal it mixes directions. It's left out where the anisotropy is extreme, or puts it above the mobility for every choice of axes. The ballistic conductance is per area of the named plane. x lies along a, y in the plane of a and b, and z at right angles to both.", "tests": "Our tests, as shares of a Hall tensor's largest component (or of 0.5e-10 m³/C, if that is more), for assumed scattering: in the main method, finer meshes and sheets moved about 4,000 metals' tensors at 0 K by a median 0.3%, about one in 100 by over 10%, and the worst by 56%. Our own sum over the triangles stands in for the orbits where the usual sheets failed, where ρλ differs over tenfold between directions, or where the tensors at 0 and 295 K lie very far apart. In PBEsol, VASP with BoltzTraP2 repeated 131 cells of up to 8 atoms within a median 2.5% for equal paths and 5% for equal times, though a tenth were over about 20% off, and the worst 73%. The finer settings moved the mean transverse magnetoresistance at 100 T nm by a median 0.3% of itself and up to 20%, where it's over 0.001%. HSE06's k-mesh is twice as coarse as the others', and neither it nor the phonons' meshes were tested.", "lab_check": "Our Hall coefficients missed their lab check, which was fixed beforehand for equal paths. In 15 nonmagnetic compounds at room temperature, two of them silicides and none an aluminide, the main method's differed from the measured ones by a median 59%, with one sign wrong, and 5 of 14 elements' signs were wrong too. For equal times the compounds' differed by 57%, with no sign wrong. With the phonons' own scattering they differed by 39%, with no sign wrong, in the 14 that gave a value. Most of the measurements are of films or were read off figures, and three doubtful ones were left out. Other studies of three of our worst misses, which we looked for only afterwards, differ from those used by up to tenfold and lie nearer to ours, so these figures may overstate our errors up to twofold.", "doubts": ["Some of these results are doubtful; see the notes after them."], "with_the_phonons'_scattering": "Its phonons weren't calculated, so its stability is unchecked too.", "Hall_coefficient_at_295_K_for_assumed_scattering_1e-10_m3_C": {"r²SCAN": {"equal_mean_free_paths": {"xx": -0.535, "xz": 7.17, "yy": -25.8, "zx": 7.21, "zz": -36.9, "mean": -21.1}, "equal_relaxation_times": {"xx": 3.15, "xz": 0.948, "yy": 3.83, "zx": -0.91, "zz": -2.08, "mean": 1.64}}, "PBEsol": {"equal_mean_free_paths": {"xx": -0.639, "xz": 5.24, "yy": -16.0, "zx": 5.2, "zz": -27.2, "mean": -14.6}, "equal_relaxation_times": {"xx": 1.52, "xz": 1.38, "yy": -0.195, "zx": -0.083, "zz": -5.84, "mean": -1.51}}, "LAK": {"equal_mean_free_paths": {"xx": 2.57, "xz": 6.66, "yy": -22.4, "zx": 6.64, "zz": -31.2, "mean": -17.0}, "equal_relaxation_times": {"xx": 4.68, "xz": -0.064, "yy": 11.0, "zx": -2.36, "zz": 4.47, "mean": 6.73}}, "HSE06": {"equal_mean_free_paths": {"xx": -0.711, "xz": 6.28, "yy": -19.2, "zx": 6.28, "zz": -32.5, "mean": -17.5}, "equal_relaxation_times": {"xx": 2.86, "xz": 0.68, "yy": 4.57, "zx": -1.31, "zz": -1.06, "mean": 2.12}}, "r²SCAN with spin–orbit coupling": {"equal_mean_free_paths": {"xx": -0.473, "xz": 7.27, "yy": -26.7, "zx": 7.33, "zz": -37.3, "mean": -21.5}, "equal_relaxation_times": {"xx": 3.17, "xz": 0.887, "yy": 4.12, "zx": -0.823, "zz": -1.72, "mean": 1.86}}}, "its_mean_for_equal_paths": {"sign": "All 5 methods with a value have it negative, though they share that assumption.", "range_across_methods_1e-10_m3_C": 6.9, "as_percent_of_their_mean_size": 38.0, "equal_times_give_the_opposite_sign_in": ["r²SCAN", "LAK", "HSE06", "r²SCAN with spin–orbit coupling"]}, "from_that_mean": {"PBEsol": {"sign": "as of electrons", "Hall_density_1e22_per_cm3": 0.427, "Hall_density_per_atom": 0.106}}, "by_band_in_r²SCAN_for_equal_paths": {"about": "The bands near the Fermi level, upwards in energy, but for those with next to no part. Two that a screw axis sticks together on a face of the zone count as one.", "bands": [{"percent_of_the_conductivity": 49.2, "part_of_the_mean_Hall_coefficient_1e-10_m3_C": 15.1}, {"percent_of_the_conductivity": 50.8, "part_of_the_mean_Hall_coefficient_1e-10_m3_C": -36.2}]}, "magnetoresistance": {"about": "The rise of the resistivity in a field, in % and to no finer than 0.001, for equal paths. It depends only on the field times the path. A mean is over fields and currents along x, y and z. These values have no lab check.", "transverse_mean": {"r²SCAN": {"100 T nm": 4.6, "1000 T nm": 130.0}, "PBEsol": {"100 T nm": 4.2, "1000 T nm": 120.0}, "LAK": {"100 T nm": 4.7, "1000 T nm": 120.0}, "HSE06": {"100 T nm": 4.5, "1000 T nm": 120.0}, "r²SCAN with spin–orbit coupling": {"100 T nm": 4.6, "1000 T nm": 130.0}}, "longitudinal_mean": {"r²SCAN": {"100 T nm": 4.3, "1000 T nm": 85.0}, "PBEsol": {"100 T nm": 3.7, "1000 T nm": 84.0}, "LAK": {"100 T nm": 4.2, "1000 T nm": 77.0}, "HSE06": {"100 T nm": 4.2, "1000 T nm": 86.0}, "r²SCAN with spin–orbit coupling": {"100 T nm": 4.2, "1000 T nm": 84.0}}, "in_r²SCAN_at_100_T_nm": {"field along x": {"current along x": 10.0, "current along y": 9.2, "current along z": 9.7}, "field along y": {"current along x": 2.4, "current along y": 0.29, "current along z": 1.9}, "field along z": {"current along x": 3.2, "current along y": 1.2, "current along z": 2.4}}}, "Fermi_surface": {"r²SCAN": {"rho_lambda_1e-16_ohm_m2": {"xx": 2210.0, "xz": 416.0, "yy": 24.2, "zx": 416.0, "zz": 104.0, "mean": 36.5}, "mean_speed_1e5_m_s": 12.6, "ballistic_conductance_1e15_S_m2": {"(001)": 0.269, "(100)": 0.0215, "(010)": 0.277, "(110)": 0.272, "(101)": 0.218, "(011)": 0.267, "(111)": 0.26}}, "PBEsol": {"rho_lambda_1e-16_ohm_m2": {"xx": 1540.0, "xz": 289.0, "yy": 23.1, "zx": 289.0, "zz": 78.7, "mean": 34.8}, "mean_speed_1e5_m_s": 11.5, "ballistic_conductance_1e15_S_m2": {"(001)": 0.28, "(100)": 0.0266, "(010)": 0.289, "(110)": 0.284, "(101)": 0.227, "(011)": 0.279, "(111)": 0.271}}, "LAK": {"rho_lambda_1e-16_ohm_m2": {"xx": 2760.0, "xz": 521.0, "yy": 25.5, "zx": 521.0, "zz": 125.0, "mean": 38.4}, "mean_speed_1e5_m_s": 13.1, "ballistic_conductance_1e15_S_m2": {"(001)": 0.256, "(100)": 0.0195, "(010)": 0.264, "(110)": 0.259, "(101)": 0.208, "(011)": 0.254, "(111)": 0.247}}, "HSE06": {"rho_lambda_1e-16_ohm_m2": {"xx": 2070.0, "xz": 389.0, "yy": 23.9, "zx": 389.0, "zz": 98.1, "mean": 35.8}, "mean_speed_1e5_m_s": 14.0, "ballistic_conductance_1e15_S_m2": {"(001)": 0.273, "(100)": 0.0228, "(010)": 0.28, "(110)": 0.276, "(101)": 0.222, "(011)": 0.271, "(111)": 0.264}}, "r²SCAN with spin–orbit coupling": {"rho_lambda_1e-16_ohm_m2": {"xx": 2210.0, "xz": 415.0, "yy": 24.3, "zx": 415.0, "zz": 104.0, "mean": 36.6}, "mean_speed_1e5_m_s": 12.5, "ballistic_conductance_1e15_S_m2": {"(001)": 0.268, "(100)": 0.0214, "(010)": 0.276, "(110)": 0.271, "(101)": 0.217, "(011)": 0.266, "(111)": 0.259}}}, "at_0_K": {"Hall_coefficient_1e-10_m3_C": {"r²SCAN": {"equal_mean_free_paths": {"xx": -0.986, "xz": 6.86, "yy": -24.2, "zx": 6.81, "zz": -35.8, "mean": -20.3}, "equal_relaxation_times": {"xx": 3.09, "xz": 1.05, "yy": 3.34, "zx": -0.752, "zz": -2.64, "mean": 1.27}}}, "largest_change_of_a_component_with_finer_meshes_and_sheets_in_r²SCAN": {"equal_mean_free_paths": {"1e-10_m3_C": 0.075, "percent_of_the_largest_component": 0.2}, "equal_relaxation_times": {"1e-10_m3_C": 0.051, "percent_of_the_largest_component": 1.5}}}, "copper_calculated_likewise": {"Hall_coefficient_at_295_K_1e-10_m3_C": {"with_the_phonons'_scattering": {"r²SCAN": -0.399, "PBEsol": -0.389, "RPBE": -0.477}, "equal_mean_free_paths": {"r²SCAN": -0.357, "PBEsol": -0.358, "LAK": -0.35, "HSE06": -0.375}, "equal_relaxation_times": {"r²SCAN": -0.452, "PBEsol": -0.453, "LAK": -0.444, "HSE06": -0.472}}, "transverse_magnetoresistance_at_100_T_nm_percent": {"r²SCAN": 0.027, "PBEsol": 0.027, "LAK": 0.027, "HSE06": 0.028}}, "structure_in_r²SCAN": {"conventional_cell": {"lengths_A": [22.0449, 4.0977, 12.3245], "angles_deg": [90.0, 100.74, 90.0]}, "primitive_vectors_A": [[11.0225, -2.0489, 0.0], [11.0225, 2.0489, 0.0], [-2.2975, 0.0, 12.1084]], "fractional_sites": [["La", 0.1089, 0.1089, 0.5387], ["La", 0.8911, 0.8911, 0.4613], ["La", 0.1082, 0.1082, 0.8672], ["La", 0.8918, 0.8918, 0.1328], ["La", 0.1091, 0.1091, 0.2029], ["La", 0.8909, 0.8909, 0.7971], ["Cd", 0.2508, 0.2508, 0.1038], ["Cd", 0.7492, 0.7492, 0.8962], ["Cd", 0.2509, 0.2509, 0.3963], ["Cd", 0.7491, 0.7491, 0.6037], ["As", 0.0, 0.0, 0.0], ["As", 0.5, 0.5, 0.5], ["As", 0.9989, 0.9989, 0.6659], ["As", 0.0011, 0.0011, 0.3341], ["As", 0.3314, 0.3314, 0.61], ["As", 0.6686, 0.6686, 0.39], ["As", 0.3317, 0.3317, 0.9445], ["As", 0.6683, 0.6683, 0.0555], ["As", 0.3398, 0.3398, 0.2796], ["As", 0.6602, 0.6602, 0.7204], ["As", 0.5009, 0.5009, 0.1667], ["As", 0.4991, 0.4991, 0.8333]]}, "notes_on_the_results": {"doubts": ["In HSE06 the program warned of a possible lower state, with a gap or unpaired spins, though true metals can get that warning too. None was searched for.", "The mean Hall coefficient's sign depends on the scattering: r²SCAN's for equal paths is the opposite of that for equal times, and so may be wrong.", "In r²SCAN its ρλ differs 95-fold between directions, so a polycrystal's Hall coefficient can lie far from this mean.", "In r²SCAN, PBEsol, LAK, HSE06 and r²SCAN with spin–orbit coupling it conducts so poorly in some direction that the Hall components with the current or the Hall voltage along it, and so their mean, may be numerically unsure."]}, "run_times": ["relaxation of the crystal in our DFT code, with no result as it ran out of memory: 991 s on 32 vCPUs (AMD EPYC).", "r²SCAN relaxation of the crystal, with a search for lower electronic states, in our DFT code (22 atoms): 104 s on one H100.", "r²SCAN Fermi sheets at 295 K, with their orbits in a magnetic field, in our DFT code, in which at least one calculation stopped for want of memory: 658 s on 16 vCPUs (Intel Xeon).", "r²SCAN Fermi sheets at 295 K, with their orbits in a magnetic field, in our DFT code (22 atoms): 274 s on 16 vCPUs (AMD EPYC).", "r²SCAN Fermi sheets at 0 K, with their orbits in a magnetic field, in our DFT code (22 atoms): 498 s on 16 vCPUs (Intel Xeon).", "PBEsol Fermi sheets at 295 K, with their orbits in a magnetic field, in our DFT code, in which at least one calculation stopped for want of memory: 502 s on 16 vCPUs (Intel Xeon).", "PBEsol Fermi sheets at 295 K, with their orbits in a magnetic field, in our DFT code (22 atoms): 355 s on 16 vCPUs (Intel Xeon).", "LAK Fermi sheets at 295 K, with their orbits in a magnetic field, in our DFT code, in which at least one calculation stopped for want of memory: 426 s on 16 vCPUs (AMD EPYC).", "LAK Fermi sheets at 295 K, with their orbits in a magnetic field, in our DFT code (22 atoms): 344 s on 16 vCPUs (AMD EPYC).", "HSE06 Fermi sheets at 295 K, with their orbits in a magnetic field, in our DFT code, in which at least one calculation stopped for want of memory: 1,070 s on 16 vCPUs (Intel Xeon).", "HSE06 Fermi sheets at 295 K, with their orbits in a magnetic field, in our DFT code (22 atoms): 971 s on 16 vCPUs (Intel Xeon).", "r²SCAN with spin–orbit coupling Fermi sheets at 295 K, with their orbits in a magnetic field, in our DFT code, in which at least one calculation stopped for want of memory, 2 runs: 192 to 401 s each on 16 vCPUs (AMD EPYC, Intel Xeon).", "r²SCAN with spin–orbit coupling Fermi sheets at 295 K, with their orbits in a magnetic field, in our DFT code, in which at least one calculation stopped for want of memory: 465 s on 32 vCPUs (Intel Xeon).", "r²SCAN with spin–orbit coupling Fermi sheets at 295 K, with their orbits in a magnetic field, in our DFT code (22 atoms): 853 s on 32 vCPUs (AMD EPYC).", "r²SCAN Fermi sheets at 0 K, with their orbits in a magnetic field, in our DFT code, in which at least one calculation stopped for want of memory: 507 s on 16 vCPUs (Intel Xeon).", "r²SCAN Fermi sheets at 0 K, with their orbits in a magnetic field, in our DFT code (22 atoms): 310 s on 32 vCPUs (AMD EPYC).", "r²SCAN Fermi sheets at 295 K, for the sum over their triangles, in our DFT code (22 atoms): 3,512 s on 16 vCPUs (Intel Xeon).", "PBEsol Fermi sheets at 295 K, for the sum over their triangles, in our DFT code (22 atoms): 6,018 s on 16 vCPUs (Intel Xeon).", "LAK Fermi sheets at 295 K, for the sum over their triangles, in our DFT code, in which at least one calculation stopped for want of memory (22 atoms): 363 s on 16 vCPUs (AMD EPYC).", "LAK Fermi sheets at 295 K, for the sum over their triangles, in our DFT code (22 atoms): 1,524 s on 32 vCPUs (AMD EPYC).", "HSE06 Fermi sheets at 295 K, for the sum over their triangles, in our DFT code (22 atoms): 5,583 s on 16 vCPUs (AMD EPYC).", "r²SCAN with spin–orbit coupling Fermi sheets at 295 K, for the sum over their triangles, in our DFT code, in which at least one calculation stopped for want of memory: 192 s on 16 vCPUs (AMD EPYC).", "r²SCAN with spin–orbit coupling Fermi sheets at 295 K, for the sum over their triangles, in our DFT code, in which at least one calculation stopped for want of memory: 266 s on 32 vCPUs (AMD EPYC).", "r²SCAN with spin–orbit coupling Fermi sheets at 295 K, for the sum over their triangles, in our DFT code (22 atoms): 8,053 s on 32 vCPUs (AMD EPYC).", "r²SCAN Fermi sheets at 0 K, for the sum over their triangles, in our DFT code, in which at least one calculation stopped for want of memory: 515 s on 16 vCPUs (Intel Xeon).", "r²SCAN Fermi sheets at 0 K, for the sum over their triangles, in our DFT code (22 atoms): 274 s on 32 vCPUs (AMD EPYC)."]}